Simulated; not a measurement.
{"formula": "RbSrNbO4", "space_group": "P2_1/m", "property": "refractive index and optical absorption", "method": {"name": "r²SCAN by independent particles, moved to HSE06's gap, without excitons, local fields, phonons or spin–orbit coupling", "program": "dft", "known_error": "In our tests on 54 crystals with direct gaps over 1.2 eV, it missed the refractive index measured below the gap by 3% on average, while Abbe numbers were about a quarter too high, and absorption near the edge was often only half the measured."}, "notes": ["The onsets share the error of HSE06's gap. In our tests on 35 oxides of early transition metals to which it gave over 4 eV, HSE06's gap was always wider than the measured one, mostly an edge of absorption, by 1.0 eV on average.", "The remaining notes are on the crystal's structure and ground state.", "In a wide-gap oxide of Ti, V, Nb, Ta, Mo or W, the gap in r²SCAN is typically 0 to 15% below the measured edge of absorption, by our tests."], "values": {"refractive_index_at_long_wavelengths": 1.7, "electronic_permittivity": 2.9, "refractive_index_at_589_nm": 1.73, "refractive_index_at_589_nm_by_polarisation": {"along b": 1.69, "nearly perpendicular to the ab plane": 1.71, "at 3° from a": 1.78}, "birefringence_at_long_wavelengths": 0.081, "birefringence_at_589_nm": 0.087, "abbe_number": 40, "onset_of_direct_absorption_at_1_per_μm_eV": 5.97, "onset_above_band_gap_eV": 0.35, "onset_of_direct_absorption_at_10_per_μm_eV": 6.63, "direct_absorption_at_589_nm_per_μm": 0, "efficiency_of_an_ideal_solar_cell_0.5_μm_thick_by_direct_absorption_percent": 0.0}, "structure": {"cell": {"a": 6.396, "b": 6.307, "c": 7.616, "beta": 105.61}, "sites": [["Rb", "2e", 0.2042, 0.25, 0.4265], ["Sr", "2e", 0.3038, 0.25, 0.9465], ["Nb", "2e", 0.7713, 0.25, 0.8371], ["O", "2e", 0.9622, 0.25, 0.064], ["O", "2e", 0.9514, 0.25, 0.6834], ["O", "4f", 0.4206, 0.5229, 0.1837]], "relaxed_in": "r²SCAN", "starting_structure": "a calculated one from the Alexandria database"}, "ground_state": {"method": "r²SCAN", "program": "dft", "energy_above_hull_meV_per_atom": 88, "magnetic_order": "none"}, "notes_on_the_results": {"notes": ["Every transition is moved up by 0.90 eV, which makes the least direct gap 5.65 eV, as in HSE06. The band gap in HSE06 is 5.63 eV, and without phonons nothing is absorbed between the two.", "The transition across r²SCAN's least direct gap, at Γ, is weak: its Kane energy 2|p|²/m is 0.52 eV, as a mean over polarisations. The first transition at that point whose mean Kane energy is 1 eV or more lies 1.37 eV higher.", "Direct absorption that is under 1 per μm, but can still matter in a thick piece, begins at the least direct gap of 5.65 eV.", "Some polarisation reaches 1 per μm at 5.68 eV, and at 6.38 eV all of them do, a spread of 0.69 eV. The first polarisation lies along b and the last at 34° from a, 90° apart.", "Up to 13 eV, the mean ε₂, smoothed by 0.1 eV, has peaks of 3.8 at 7.0 eV and 4.6 at 9.0 eV."]}, "run_times": {"this_property": ["HSE06 single point with band energies (14 atoms, 3×3×3 k-mesh, bands at 7 k-points): 20 s on 16 vCPUs (Intel Xeon).", "r²SCAN single point with independent-particle optics (14 atoms, 60 k-points, 30-point k-mesh for the optics, 133 bands, k·p interpolation between the k-points): 90 s on 4 vCPUs (Intel Xeon).", "r²SCAN single point with independent-particle optics (14 atoms, 60 k-points, 1 k-point for the optics, 53 empty bands): 33 s on 4 vCPUs (Intel Xeon).", "Together these used 14 vCPU-minutes."]}}